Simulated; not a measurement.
{"formula": "RaY2CoO5", "space_group": "Immm", "property": "refractive index and optical absorption", "method": {"name": "r²SCAN+U by independent particles, moved to HSE06's gap, without excitons, local fields, phonons or spin–orbit coupling", "program": "dft", "known_error": "We have no test on magnets, and in our tests on 54 other crystals with direct gaps over 1.2 eV, it missed the refractive index measured below the gap by 3% on average."}, "notes": ["In a magnet one shift for all transitions is crude, and those within an ion's own shell, which colour many such crystals, are missing.", "The onsets share the error of HSE06's gap. In our tests on 44 magnetic insulators of 3d metals, HSE06 missed the measured gap, mostly an edge of absorption, by 0.7 eV on average, and was usually too wide.", "The remaining notes are on the crystal's structure and ground state.", "Nearly all the compounds of Ra from which the hull is built are copies of like elements' compounds, so a missing competing phase is likelier than usual.", "In our tests on oxides, the gap in r²SCAN with a U missed measured ones by 0.5 eV on average, and was about as often too wide as too narrow.", "r²SCAN+U can choose the wrong magnetic order, or give one to a crystal that really has none."], "caution": "Some of these results are doubtful; see the notes after them.", "structure": {"cell": {"a": 3.778, "b": 5.839, "c": 11.525}, "sites": [["Ra", "2a", 0, 0, 0], ["Y", "4j", 0.5, 0, 0.2959], ["Co", "2c", 0.5, 0.5, 0], ["O", "2d", 0.5, 0, 0.5], ["O", "8l", 0, 0.2384, 0.3477]], "relaxed_in": "r²SCAN+U (U = 2.3 eV on Co)", "starting_structure": "a guess, made by putting other elements into another crystal's structure, with its cell estimated from like compounds, by learned potentials and a fit to DFT's volumes"}, "values": {"refractive_index_at_long_wavelengths": 2.04, "electronic_permittivity": 4.14, "refractive_index_at_589_nm": 2.08, "refractive_index_at_589_nm_by_polarisation": {"along a": 2.09, "along b": 2.06, "along c": 2.08}, "birefringence_at_long_wavelengths": 0.019, "birefringence_at_589_nm": 0.023, "abbe_number": 35, "onset_of_direct_absorption_at_1_per_μm_eV": 4.48, "onset_above_band_gap_eV": 0.95, "onset_of_direct_absorption_at_10_per_μm_eV": 5.17, "direct_absorption_at_589_nm_per_μm": 0, "efficiency_of_an_ideal_solar_cell_0.5_μm_thick_by_direct_absorption_percent": 0.1}, "ground_state": {"method": "r²SCAN+U", "program": "dft", "energy_above_hull_meV_per_atom": 0, "magnetic_order": "antiferromagnetic"}, "notes_on_the_results": {"notes": ["Every transition is moved up by 0.77 eV, which makes the least direct gap 3.53 eV, as in HSE06. That is also its band gap.", "The transition across r²SCAN+U's least direct gap is forbidden or nearly so: its Kane energy 2|p|²/m is under 0.01 eV. No transition at that point up to 3.0 eV higher has a mean Kane energy of 1 eV.", "Direct absorption that is under 1 per μm, but can still matter in a thick piece, begins at the least direct gap of 3.53 eV.", "Some polarisation reaches 1 per μm at 3.86 eV, and each has done so by 4.45 eV. But they don't all reach it at once until 4.67 eV. By axis, it is first reached at 4.14 eV along a, 3.86 eV along b and 4.43 eV along c.", "Up to 11 eV, the mean ε₂, smoothed by 0.1 eV, has peaks of 1.6 at 5.4 eV, 5.9 at 8.4 eV and 6.4 at 9.3 eV.", "The order of its spins splits polarisations that the given structure makes alike, so the spread of the onsets is unsure, and the birefringence may owe something to that order."]}, "run_times": {"this_property": ["HSE06 single point with band energies (18 atoms, 30 k-points, bands at 6 k-points, spin-polarised): 22 s on 32 vCPUs (AMD EPYC).", "r²SCAN+U single point with independent-particle optics, 2 runs (18 atoms, 180 k-points, spin-polarised): 46 s (1 k-point for the optics, 69 empty bands) and 22 min (95 empty bands, k·p interpolation between the k-points) on 16 vCPUs (Intel Xeon).", "Together these used 6.2 vCPU-hours."]}}